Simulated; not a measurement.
{"formula": "Mg6Cu7", "space_group": "R-3m", "property": "relaxed structure and formation energy", "method": {"name": "r²SCAN", "program": "dft", "known_error": "On alloys and other crystals with few anions or none in our tests, it missed measured formation enthalpies by 0.05 eV per atom and volumes by 1.5% on average. Its competing phases and elements may have used any of our builds. Put on one zero, their energies agreed within 0.13 meV per atom in nine of ten, but about one magnetic run in fifty ended in another state."}, "notes": ["A learned potential took the relaxation's first steps, and DFT finished it. No distortion of lower symmetry was looked for, except any that an order of spins or orbitals brings, so the crystal may be unstable against one.", "The hull is built from a list of measured and predicted phases of these elements, in the same method. Most of those were relaxed by a learned potential and then loosely by DFT, which in a few left the potential's cell as it was.", "In our tests the cohesive energies of 22 transition metals missed by 0.4 eV per atom on average, and a compound carries its elements' errors in proportion.", "The states at the Fermi level are averaged over about 0.1 eV.", "A label such as Mg1 counts that element's sites, in the structure's order.", "The formation energy is relative to hcp Mg and fcc Cu.", "Our list of phases has no other structure of this formula, so none was compared."], "values": {"formation_energy_eV_per_atom": -0.098, "energy_above_hull_meV_per_atom": 16, "cohesive_energy_eV_per_atom": 2.98, "band_gap_eV": 0.0, "states_at_fermi_level_per_eV_per_atom": 0.36, "unenhanced_sommerfeld_coefficient_mJ_per_K2_per_mol_of_atoms": 0.86, "density_g_per_cm3": 4.99, "volume_Å3_per_atom": 15.11, "magnetic_order": "none", "dimensions_of_bonding": 3, "is_polar": false, "nearest_neighbours_Å": {"Cu–Cu": 2.5, "Mg–Cu": 2.73}, "neighbours": {"Mg1": "6 Cu (3 at 2.86 and 3 at 2.89 Å) and 9 Mg (3 at 2.89, 3 at 3.20 and 3 at 3.22 Å)", "Mg2": "12 Cu (3 at 2.78, 3 at 2.91 and 6 at 3.03 Å) and 4 Mg (1 at 2.79 and 3 at 2.96 Å)", "Mg3": "6 Cu at 2.73 Å and 8 Mg (2 at 2.79 to 2.81 and 6 at 3.20 to 3.22 Å)", "Cu1": "6 Cu at 2.50 Å and 6 Mg at 2.91 Å [icosahedron]", "Cu2": "5 Cu (3 at 2.50 and 2 at 2.51 Å) and 7 Mg at 2.73 to 3.03 Å [icosahedron]"}, "lowest_mixture_of_other_formulas": [{"formula": "MgCu2", "space_group": "Fd-3m", "share_of_atoms": 0.615, "formation_energy_eV_per_atom": -0.126, "structure_is_from": "the Materials Project"}, {"formula": "Mg2Cu", "space_group": "Fddd", "share_of_atoms": 0.385, "formation_energy_eV_per_atom": -0.095, "structure_is_from": "the Materials Project"}], "energy_above_that_mixture_meV_per_atom": 16}, "structure": {"cell": {"a": 5.005, "c": 27.159}, "sites": [["Mg", "6c", 0, 0, 0.1674], ["Mg", "6c", 0, 0, 0.3455], ["Mg", "6c", 0, 0, 0.4484], ["Cu", "3a", 0, 0, 0], ["Cu", "18h", 0.1662, 0.8338, 0.7418]], "relaxed_in": "r²SCAN", "before_relaxation": {"source": "a calculated one from the Alexandria database", "space_group": "R-3m", "cell": {"a": 5.104, "c": 26.926}, "sites": [["Mg", "6c", 0, 0, 0.1672], ["Mg", "6c", 0, 0, 0.3441], ["Mg", "6c", 0, 0, 0.4477], ["Cu", "3a", 0, 0, 0], ["Cu", "18h", 0.1664, 0.8336, 0.7429]]}}, "notes_on_the_results": {"notes": ["The relaxed crystal is itself among the listed phases, one from Alexandria.", "No lower state came from starting with parallel spins."]}, "run_times": {"relaxation_and_ground_state": ["The learned potential PET-MAD, first guess at the structure, which DFT may not use (13 atoms): 10 s on 4 vCPUs (AMD EPYC).", "r²SCAN single point, 5 runs (13 atoms): from 7 s (49 k-points, spin-polarised) to 20 s (500 k-points) on 4 vCPUs, summing to 61 s.", "r²SCAN relaxation (13 atoms, 242 k-points, 4 steps): 21 s on 4 vCPUs (Intel Xeon 6975P-C).", "r²SCAN single point with band energies (13 atoms, 256 k-points, bands at 150 k-points): 39 s on 4 vCPUs (Intel Xeon Platinum 8259CL).", "Together these used 8.7 vCPU-minutes."]}}